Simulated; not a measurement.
{"formula": "Hf3Pt12Cu", "space_group": "P4/mmm", "property": "relaxed structure and formation energy", "method": {"name": "r²SCAN", "program": "our DFT code", "known_error": "On alloys and other crystals with few anions or none in our tests, it missed measured formation enthalpies by 0.05 eV per atom and volumes by 1.5% on average. Its competing phases and elements may have used any of our builds. Put on one zero, their energies agreed within 0.13 meV per atom in nine of ten, but about one magnetic run in fifty ended in another state."}, "notes": ["A learned potential took the relaxation's first steps, and DFT finished it. No distortion of lower symmetry was looked for, except any that an order of spins or orbitals brings, so the crystal may be unstable against one.", "The values with spin–orbit coupling rest on a further run, with no atom moved. All the others leave it out. In our tests on six compounds, our DFT code and VASP differed by 0.01 eV per atom on average in the coupling's effect on the formation energy.", "The hull is built from a list of measured and predicted phases of these elements, in the same method. Most of those were relaxed by a learned potential and then loosely by DFT, which in a few left the potential's cell as it was.", "In our tests the cohesive energies of 22 transition metals missed by 0.4 eV per atom on average, and a compound carries its elements' errors in proportion.", "The states at the Fermi level are averaged over about 0.1 eV.", "A label such as Hf1 counts that element's sites, in the structure's order.", "The formation energy is relative to hcp Hf, fcc Pt and fcc Cu.", "Our list of phases has no other structure of this formula, so none was compared."], "structure": {"cell": {"a": 3.983, "c": 15.812}, "sites": [["Hf", "1a", 0, 0, 0], ["Hf", "2g", 0, 0, 0.2585], ["Pt", "1c", 0.5, 0.5, 0], ["Pt", "1d", 0.5, 0.5, 0.5], ["Pt", "2h", 0.5, 0.5, 0.2526], ["Pt", "4i", 0, 0.5, 0.1268], ["Pt", "4i", 0, 0.5, 0.3797], ["Cu", "1b", 0, 0, 0.5]], "relaxed_in": "r²SCAN", "before_relaxation": {"source": "a calculated one from the Alexandria database", "space_group": "P4/mmm", "cell": {"a": 4.009, "c": 15.978}, "sites": [["Hf", "1a", 0, 0, 0], ["Hf", "2g", 0, 0, 0.2584], ["Pt", "1c", 0.5, 0.5, 0], ["Pt", "1d", 0.5, 0.5, 0.5], ["Pt", "2h", 0.5, 0.5, 0.2523], ["Pt", "4i", 0, 0.5, 0.1266], ["Pt", "4i", 0, 0.5, 0.3791], ["Cu", "1b", 0, 0, 0.5]]}}, "values": {"formation_energy_eV_per_atom": -0.902, "energy_above_hull_meV_per_atom": 0, "cohesive_energy_eV_per_atom": 6.6, "band_gap_eV": 0.0, "states_at_fermi_level_per_eV_per_atom": 0.55, "unenhanced_sommerfeld_coefficient_mJ_per_K2_per_mol_of_atoms": 1.29, "density_g_per_cm3": 19.46, "volume_Å3_per_atom": 15.68, "magnetic_order": "none", "formation_energy_with_spin_orbit_eV_per_atom": -0.877, "band_gap_with_spin_orbit_eV": 0.0, "states_at_fermi_level_with_spin_orbit_per_eV_per_atom": 0.52, "dimensions_of_bonding": 3, "is_polar": false, "nearest_neighbours_Å": {"Pt–Cu": 2.75, "Pt–Pt": 2.75, "Hf–Pt": 2.76}, "neighbours": {"Hf1 and Hf2": "12 Pt at 2.76 to 2.88 Å [cuboctahedron]", "Pt1 and Pt3": "4 Hf at 2.82 Å and 8 Pt at 2.82 to 2.83 Å [cuboctahedron]", "Pt2": "8 Pt at 2.75 Å and 4 Cu at 2.82 Å [cuboctahedron]", "Pt4": "8 Pt (6 at 2.82 and 2 at 2.83 Å) and 4 Hf (2 at 2.83 and 2 at 2.88 Å) [cuboctahedron]", "Pt5": "8 Pt (2 at 2.75, 4 at 2.82 and 2 at 2.83 Å), 2 Cu at 2.75 Å and 2 Hf at 2.76 Å [cuboctahedron]", "Cu": "12 Pt (8 at 2.75 and 4 at 2.82 Å) [cuboctahedron]"}, "shortest_distances_of_other_pairs_Å": {"Hf–Cu": 3.82, "Hf–Hf": 3.98, "Cu–Cu": 3.98}, "lowest_mixture_of_other_formulas": [{"formula": "HfPt3", "space_group": "P6_3/mmc", "share_of_atoms": 0.5, "formation_energy_eV_per_atom": -1.15, "structure_is_from": "the Materials Project"}, {"formula": "HfPt6Cu", "space_group": "P4/mmm", "share_of_atoms": 0.5, "formation_energy_eV_per_atom": -0.653, "structure_is_from": "Alexandria"}], "energy_above_that_mixture_meV_per_atom": -1}, "notes_on_the_results": {"notes": ["The relaxed crystal is itself among the listed phases, one from Alexandria.", "No lower state came from starting with parallel or opposed spins."]}, "run_times": {"relaxation_and_ground_state": ["The learned potential PET-MAD, first guess at the structure, which DFT may not use (16 atoms): 14 s on 4 vCPUs (AMD EPYC).", "Our DFT code, r²SCAN single point, 5 runs (16 atoms): from 19 s (196 k-points, light settings) to 25 s (32 k-points, spin-polarised) on 4 vCPUs (Intel Xeon), summing to 1.8 min.", "Our DFT code, r²SCAN single point, 7 runs: from 16 s (16 atoms, 243 k-points, spin-polarised, light settings) to 1.8 min (32 atoms, 128 k-points, spin-polarised, light settings) on 16 vCPUs, summing to 4.3 min.", "Our DFT code, r²SCAN relaxation, 2 runs (16 atoms, 4 steps): 10 s (196 k-points) and 27 s (864 k-points) on 16 vCPUs.", "Our DFT code, r²SCAN single point with band energies (16 atoms, 196 k-points, bands at 111 k-points): 29 s on 16 vCPUs (Intel Xeon).", "Our DFT code, r²SCAN single point with density of states (16 atoms, 98 k-points, 784-point k-mesh for the density of states): 17 s on 16 vCPUs (Intel Xeon).", "Our DFT code, r²SCAN+SOC single point with density of states (16 atoms, 98 k-points, 784-point k-mesh for the density of states): 72 s on 16 vCPUs (Intel Xeon).", "Together these used 2.0 vCPU-hours."]}}